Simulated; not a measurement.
{"formula": "CsRbTiO3", "space_group": "C2/c", "property": "effective masses", "method": {"name": "r²SCAN without spin–orbit coupling or phonons, as the bare bands' conductivity masses, averaged over each edge's carriers at 300 K", "program": "The DFT code and BoltzTraP2 26.3.1"}, "notes": ["A carrier's mass is the harmonic mean over directions.", "The distance to the next band is the least at one k-point, among the states within 0.1 eV of the edge.", "Values are capped at 50 mₑ. A heavier mass is only rough, and the interpolation's noise can make it far too light.", "Coordinates of k are in the reciprocal axes of the conventional cell.", "The remaining notes are on the crystal's structure and ground state.", "In a wide-gap oxide of Ti, V, Nb, Ta, Mo or W, the gap in r²SCAN is typically 0 to 15% below the measured edge of absorption, by our tests."], "caution": "Some of these results are doubtful; see the notes after them.", "structure": {"cell": {"a": 6.567, "b": 12.661, "c": 5.633, "beta": 98.13}, "sites": [["Cs", "4e", 0, 0.2451, 0.25], ["Rb", "4e", 0, 0.588, 0.25], ["Ti", "4e", 0, 0.9557, 0.25], ["O", "4e", 0, 0.8154, 0.25], ["O", "8f", 0.1857, 0.023, 0.494]], "relaxed_in": "r²SCAN", "starting_structure": "a calculated one from the Alexandria database"}, "values": {"electron_mass_mₑ": 15, "electron_masses_by_direction_mₑ": {"normal to the ab plane": 7.6, "along a": 20, "along b": 42}, "electron_density_of_states_mass_mₑ": 14, "effective_density_of_conduction_states_at_300_K_per_cm3": 1.3e+21, "conduction_bottom_at": "near k = (0.23, 0, 0.17)", "distance_to_the_next_conduction_band_eV": 0.03, "hole_mass_mₑ": 2.1, "hole_masses_by_direction_mₑ": {"at 13° from [10−1]": 0.88, "at 4° from [101]": 3.7, "along b": "over 50"}, "hole_density_of_states_mass_mₑ": 4.8, "effective_density_of_valence_states_at_300_K_per_cm3": 2.6e+20, "valence_top_at": "Γ", "distance_to_the_next_valence_band_eV": 0.07}, "ground_state": {"method": "r²SCAN", "program": "dft", "energy_above_hull_meV_per_atom": 43, "magnetic_order": "none"}, "notes_on_the_results": {"notes": ["Holes, whose edge lies at Γ: 0.88 mₑ at 13° from [10−1], 3.74 at 4° from [101] and 130 along b, with a harmonic mean of 2.12. Their density-of-states mass, with all bands and valleys, is 4.76 mₑ. At the edge's own wavevector, the next band lies 0.15 eV lower. Among the states within 0.1 eV of the edge, that vertical distance falls to about 0.07 eV.", "HSE06 puts the conduction bottom at Γ, so the electrons' masses may differ from these."], "on_the_method": {"known_error": "We have no test on bands as narrow as its electrons', whose masses depend strongly on the functional, and whose real carriers often hop as small polarons, while in our tests the holes' masses of nine semiconductors were 13% off HSE06's."}}, "run_times": {"this_property": ["r²SCAN single point with band energies, 5 runs (12 atoms, 45 k-points): from 6 s (bands at 77 k-points) to 61 s (bands at 320 k-points) on 16 vCPUs, summing to 2.0 min.", "r²SCAN single point with band energies (12 atoms, 45 k-points, bands at 1 k-point): 14 s on 4 vCPUs (Intel Xeon).", "BoltzTraP2, band interpolation and Boltzmann transport (12 atoms, 8 bands, 593 irreducible k-points): 7 s on 4 vCPUs (AMD EPYC).", "Together these used 33 vCPU-minutes."]}}